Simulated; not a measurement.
{"formula": "Ba2RhAgIn6", "space_group": "P-3m1", "property": "Bader charges", "method": {"name": "r²SCAN, with Bader's analysis of the density", "program": "our DFT code", "known_error": "In our tests on over 100 crystals, our DFT code's and VASP's mean charges of an element differed by 0.01 e in the median, and by about 0.3 e at most, in perchlorates, where our DFT code's match a calculation with all the electrons."}, "notes": ["A Bader charge is not an oxidation state: in a salt it's usually smaller, and in an alloy it also counts how the atoms share the space.", "Our own script averages the atoms' charges, and gives any maximum of the density on a bond between two like atoms of a non-metal or metalloid to those atoms.", "Electrons between the atoms, as in an electride, count as an atom's unless the density has a maximum there."], "structure": {"cell": {"a": 7.16, "c": 6.163}, "sites": [["Ba", "2d", "1/3", "2/3", 0.2897], ["Rh", "1a", 0, 0, 0], ["Ag", "1b", 0, 0, 0.5], ["In", "6i", 0.1847, 0.8153, 0.7814]], "relaxed_in": "r²SCAN", "starting_structure": "a calculated one from the Alexandria database"}, "values": {"mean_charges_e": {"Ba": 1.13, "Rh": -0.92, "Ag": -0.38, "In": -0.16}, "mean_basin_volumes_Å3": {"Ba": 28.3, "Rh": 21.6, "Ag": 22.8, "In": 28.8}}, "ground_state": {"method": "r²SCAN", "program": "our DFT code", "energy_above_hull_meV_per_atom": 120, "magnetic_order": "none"}, "run_times": {"this_property": ["Our DFT code, r²SCAN single point with Bader charges (10 atoms, 384 k-points): 31 s on 4 vCPUs (AMD EPYC)."]}}